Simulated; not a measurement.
{"formula": "Pb3Mg3(TeO6)(PO4)2", "space_group": "P321", "property": "infrared spectrum", "method": {"name": "r²SCAN, from the harmonic vibrations at Γ and the Born charges", "program": "dft", "known_error": "In our tests of r²SCAN on 200 measured infrared and Raman lines of 41 crystals, half of the frequencies were within 1.6% and nine in ten within 7%, soft ones worst, but no intensity was compared with a measurement."}, "notes": ["By symmetry, the optical modes are 10A1, seen in Raman spectra alone; 12A2, seen in infrared spectra alone; and 22E, seen in both Raman and infrared spectra.", "Only a few kinds of bond are examined in naming a mode's motion, so it may also stretch others.", "The lines are at their harmonic, transverse frequencies. Stability away from Γ wasn't calculated. Intensities are areas, averaged over directions and for a mole of the formula as it's written. A relative one has the largest as 100, and is null where symmetry forbids the line. Brackets give the direction of the field that is absorbed. Only the main shares of the kinetic energy are given.", "The values leave out spin–orbit coupling.", "The remaining notes are on the crystal's structure and ground state.", "The gap in r²SCAN is typically 20 to 30% too narrow, by our tests.", "With spin–orbit coupling a gap in r²SCAN is usually too narrow, so it needn't be nearer the real one than the gap without."], "caution": "Some of these results are doubtful; see the notes after them.", "structure": {"cell": {"a": 8.426, "c": 5.217}, "sites": [["Pb", "3e", 0.4026, 0, 0], ["Mg", "3f", 0.7493, 0, 0.5], ["P", "2d", "1/3", "2/3", 0.5472], ["Te", "1a", 0, 0, 0], ["O", "2d", "1/3", "2/3", 0.2542], ["O", "6g", 0.0878, 0.213, 0.2147], ["O", "6g", 0.1954, 0.7199, 0.6576]], "relaxed_in": "r²SCAN", "starting_structure": "a measured one from the Crystallography Open Database"}, "values": {"infrared_active_lines": 34, "strongest_line_cm-1": 1039, "its_intensity_km_per_mol": 2381, "total_intensity_km_per_mol": 15179, "highest_polar_longitudinal_frequency_cm-1": 1102, "lines": [{"frequency_cm-1": 33, "symmetry": "A2 (∥ c)", "relative_intensity": 6, "raman_active": false, "kinetic_energy": "O 80%", "motion": "turns PO₄ groups"}, {"frequency_cm-1": 33, "symmetry": "E (⊥ c)", "relative_intensity": 8, "raman_active": true, "kinetic_energy": "Pb 72%, O 19%"}, {"frequency_cm-1": 51, "symmetry": "E (⊥ c)", "relative_intensity": 0, "raman_active": true, "kinetic_energy": "Pb 91%"}, {"frequency_cm-1": 80, "symmetry": "A2 (∥ c)", "relative_intensity": 0, "raman_active": false, "kinetic_energy": "Pb 92%"}, {"frequency_cm-1": 90, "symmetry": "A1", "relative_intensity": null, "raman_active": true, "kinetic_energy": "Pb 85%"}, {"frequency_cm-1": 93, "symmetry": "E (⊥ c)", "relative_intensity": 0, "raman_active": true, "kinetic_energy": "O 73%"}, {"frequency_cm-1": 93, "symmetry": "A2 (∥ c)", "relative_intensity": 0, "raman_active": false, "kinetic_energy": "O 49%, Te 33%"}, {"frequency_cm-1": 97, "symmetry": "E (⊥ c)", "relative_intensity": 18, "raman_active": true, "kinetic_energy": "Pb 37%, O 37%"}, {"frequency_cm-1": 116, "symmetry": "A2 (∥ c)", "relative_intensity": 5, "raman_active": false, "kinetic_energy": "O 58%, Pb 23%"}, {"frequency_cm-1": 125, "symmetry": "E (⊥ c)", "relative_intensity": 8, "raman_active": true, "kinetic_energy": "O 63%"}, {"frequency_cm-1": 129, "symmetry": "A1", "relative_intensity": null, "raman_active": true, "kinetic_energy": "O 81%"}, {"frequency_cm-1": 149, "symmetry": "E (⊥ c)", "relative_intensity": 17, "raman_active": true, "kinetic_energy": "O 70%, Mg 20%"}, {"frequency_cm-1": 161, "symmetry": "E (⊥ c)", "relative_intensity": 3, "raman_active": true, "kinetic_energy": "O 50%, Te 20%"}, {"frequency_cm-1": 162, "symmetry": "A1", "relative_intensity": null, "raman_active": true, "kinetic_energy": "O 72%, P 19%", "motion": "shifts PO₄ groups"}, {"frequency_cm-1": 192, "symmetry": "A2 (∥ c)", "relative_intensity": 12, "raman_active": false, "kinetic_energy": "O 64%"}, {"frequency_cm-1": 237, "symmetry": "E (⊥ c)", "relative_intensity": 2, "raman_active": true, "kinetic_energy": "O 83%"}, {"frequency_cm-1": 238, "symmetry": "A1", "relative_intensity": null, "raman_active": true, "kinetic_energy": "O 78%, Mg 20%"}, {"frequency_cm-1": 289, "symmetry": "E (⊥ c)", "relative_intensity": 40, "raman_active": true, "kinetic_energy": "O 71%, Mg 19%"}, {"frequency_cm-1": 322, "symmetry": "A2 (∥ c)", "relative_intensity": 5, "raman_active": false, "kinetic_energy": "Mg 80%"}, {"frequency_cm-1": 323, "symmetry": "E (⊥ c)", "relative_intensity": 3, "raman_active": true, "kinetic_energy": "Mg 66%, O 30%"}, {"frequency_cm-1": 344, "symmetry": "E (⊥ c)", "relative_intensity": 0, "raman_active": true, "kinetic_energy": "O 55%, Mg 37%"}, {"frequency_cm-1": 349, "symmetry": "E (⊥ c)", "relative_intensity": 8, "raman_active": true, "kinetic_energy": "O 61%, Mg 29%"}, {"frequency_cm-1": 367, "symmetry": "A1", "relative_intensity": null, "raman_active": true, "kinetic_energy": "Mg 70%, O 28%"}, {"frequency_cm-1": 406, "symmetry": "A2 (∥ c)", "relative_intensity": 0, "raman_active": false, "kinetic_energy": "Mg 43%, Te 29%, O 26%"}, {"frequency_cm-1": 438, "symmetry": "E (⊥ c)", "relative_intensity": 16, "raman_active": true, "kinetic_energy": "O 89%", "motion": "bends PO₄ groups"}, {"frequency_cm-1": 457, "symmetry": "E (⊥ c)", "relative_intensity": 15, "raman_active": true, "kinetic_energy": "O 80%, Mg 19%", "motion": "bends PO₄ groups"}, {"frequency_cm-1": 482, "symmetry": "E (⊥ c)", "relative_intensity": 1, "raman_active": true, "kinetic_energy": "O 91%"}, {"frequency_cm-1": 534, "symmetry": "A2 (∥ c)", "relative_intensity": 26, "raman_active": false, "kinetic_energy": "O 73%, Mg 27%", "motion": "stretches Mg–O"}, {"frequency_cm-1": 536, "symmetry": "E (⊥ c)", "relative_intensity": 64, "raman_active": true, "kinetic_energy": "O 70%"}, {"frequency_cm-1": 550, "symmetry": "E (⊥ c)", "relative_intensity": 18, "raman_active": true, "kinetic_energy": "O 63%, P 33%", "motion": "bends PO₄ groups"}, {"frequency_cm-1": 563, "symmetry": "A1", "relative_intensity": null, "raman_active": true, "kinetic_energy": "O 99%"}, {"frequency_cm-1": 599, "symmetry": "A2 (∥ c)", "relative_intensity": 38, "raman_active": false, "kinetic_energy": "O 72%, P 21%", "motion": "bends PO₄ groups"}, {"frequency_cm-1": 602, "symmetry": "A1", "relative_intensity": null, "raman_active": true, "kinetic_energy": "O 76%, P 21%", "motion": "bends PO₄ groups"}, {"frequency_cm-1": 605, "symmetry": "E (⊥ c)", "relative_intensity": 30, "raman_active": true, "kinetic_energy": "O 68%, Mg 15%"}, {"frequency_cm-1": 645, "symmetry": "E (⊥ c)", "relative_intensity": 31, "raman_active": true, "kinetic_energy": "O 91%", "motion": "stretches Te–O and Mg–O"}, {"frequency_cm-1": 667, "symmetry": "A2 (∥ c)", "relative_intensity": 32, "raman_active": false, "kinetic_energy": "O 84%", "motion": "stretches Te–O"}, {"frequency_cm-1": 724, "symmetry": "E (⊥ c)", "relative_intensity": 13, "raman_active": true, "kinetic_energy": "O 90%", "motion": "stretches Mg–O and Te–O"}, {"frequency_cm-1": 743, "symmetry": "A1", "relative_intensity": null, "raman_active": true, "kinetic_energy": "O 97%", "motion": "stretches Te–O"}, {"frequency_cm-1": 961, "symmetry": "A1", "relative_intensity": null, "raman_active": true, "kinetic_energy": "O 99%", "motion": "stretches P–O symmetrically"}, {"frequency_cm-1": 964, "symmetry": "A2 (∥ c)", "relative_intensity": 2, "raman_active": false, "kinetic_energy": "O 98%", "motion": "stretches P–O symmetrically"}, {"frequency_cm-1": 1010, "symmetry": "E (⊥ c)", "relative_intensity": 73, "raman_active": true, "kinetic_energy": "O 60%, P 40%", "motion": "stretches P–O antisymmetrically"}, {"frequency_cm-1": 1025, "symmetry": "E (⊥ c)", "relative_intensity": 41, "raman_active": true, "kinetic_energy": "O 60%, P 39%", "motion": "stretches P–O antisymmetrically"}, {"frequency_cm-1": 1039, "symmetry": "A2 (∥ c)", "relative_intensity": 100, "raman_active": false, "kinetic_energy": "O 57%, P 43%", "motion": "stretches P–O antisymmetrically"}, {"frequency_cm-1": 1052, "symmetry": "A1", "relative_intensity": null, "raman_active": true, "kinetic_energy": "O 57%, P 43%", "motion": "stretches P–O antisymmetrically"}]}, "ground_state": {"method": "r²SCAN", "program": "dft", "energy_above_hull_meV_per_atom": 0, "magnetic_order": "none"}, "notes_on_the_results": {"notes": ["The Born charges, as means over directions and each element's atoms, are 3.08 for Pb, 2.17 for Mg, 3.42 for P, 4.53 for Te and −1.94 for O. A line's dipole needn't follow from the mean Born charges, since their principal values run from 2.99 to 4.28 for P, from 3.50 to 5.05 for Te and from −2.86 to −1.24 for O.", "The polar mode at 33 cm⁻¹ is so soft that a small error in the forces would move it far."]}, "run_times": {"this_property": ["r²SCAN DFPT Γ-point phonons, permittivity and Born charges with their ground state (23 atoms, 36 k-points, further k-points of its own for the field's response): 58 s on 16 vCPUs (AMD EPYC)."]}}